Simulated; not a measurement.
{"formula": "Ti6FeRh", "space_group": "I4/mmm", "property": "optical response and colour of a metal", "method": {"name": "r²SCAN", "program": "dft", "known_error": "In our tests on 21 metals, its reflectance near 633 nm missed the measured one by 4 percentage points in the median, but by 19 to 28 in copper, TiN and AuAl₂, and in an earlier test by 38 in VN."}, "notes": ["The spectrum is that of independent particles, without local fields or spin–orbit coupling. The free electrons' damping isn't calculated, but taken as 0.1 eV. The transitions between bands are smeared by 0.1 eV, and their lifetimes, which would smooth peaks and dips, are left out.", "A reflectance is a flat surface's at normal incidence, and the colour is that of its mirror reflection in daylight. They and ε are means over polarisations. The film is free-standing and has that mean ε, and the sunlight is AM1.5G. The sphere is far smaller than the wavelength, and a value for a range is a mean over photon energy. The dip is the lowest clear local minimum from 390 to 750 nm, and its place is only rough.", "These are the figures of the magnetic order that is given, and can change much with that order. The plasma energy and colour can be far off if the moments are false.", "The lowest plasmon is taken as the first energy at which ε₁ rises through zero with an ε₂ under 2, or under 5 if that zero is sharp. The strongest peak of energy loss can lie far higher. Over 8 eV ε₁ often grazes zero, so the plasmon can be many eV wide, and another zero could have counted. Its energy hasn't been tested against measurement.", "The remaining notes are on the crystal's structure and ground state.", "r²SCAN puts the magnetic metals Cr, Fe and Co too low in energy beside many of their compounds, so one that has been made can seem unstable, most of all where that element is among its competing phases.", "r²SCAN can give a metal moments that are too large, or that the real one lacks, and can choose the wrong order."], "structure": {"cell": {"a": 4.319, "c": 13.376}, "sites": [["Ti", "4e", 0, 0, 0.2475], ["Ti", "8g", 0, 0.5, 0.1125], ["Fe", "2a", 0, 0, 0], ["Rh", "2b", 0, 0, 0.5]], "relaxed_in": "r²SCAN", "starting_structure": "a calculated one from the Alexandria database"}, "values": {"unscreened_plasma_energy_of_free_electrons_eV": 3.71, "least_unscreened_plasma_energy_over_polarisations_eV": 2.87, "polarisation_of_plasmon_and_onset": "across c", "lowest_plasmon_eV": 15.98, "interband_onset_eV": null, "reflectance_percent": {"450 nm": 52, "550 nm": 56, "633 nm": 58, "650 nm": 57}, "permittivity_at_633_nm": {"ε1": 1.3, "ε2": 27}, "dip_in_reflectance": {"wavelength_nm": 460, "reflectance_percent": 52}, "interband_ε2": {"0.5 eV": 67, "0.75 eV": 54, "1 eV": 34, "1.25 eV": 31, "1.5 eV": 28, "2 eV": 26, "3 eV": 19, "5 eV": 7.6}, "colour_CIELAB": {"L*": 80, "a*": 1, "b*": 4, "C*": 4}, "sunlight_absorbed_by_an_opaque_piece_percent": 40, "daylight_through_a_10_nm_film_percent": 19, "width_of_hyperbolic_range_eV": 0.0, "absorption_of_a_small_sphere_in_water_um2_per_um3": {"400 to 700 nm": 12, "700 to 1350 nm": 4.7}, "mean_interband_ε2_from_800_to_2500_nm": 41}, "ground_state": {"method": "r²SCAN", "program": "dft", "energy_above_hull_meV_per_atom": 68, "magnetic_order": "ferrimagnetic"}, "notes_on_the_results": {"notes": ["The free electrons' plasma energy is 3.71 eV (4.1 across c and 2.9 along c). The plasmon is given for light polarised across c, where the crystal conducts best. That polarisation's ε₁ first rises through zero at 1.75 eV, but with an ε₂ of 25 that is too damped to count as a plasmon. The lowest zero that is sharp, or has little loss, is the plasmon at 15.98 eV.", "For light polarised across c, the ε₂ of the transitions between bands is already over 1 at 0.3 eV, the lowest energy that is looked at, so no onset is given. A clear window, in which it stays under 1 just above the plasmon, is looked for only where the plasmon lies under 5 eV.", "At 633 nm, by axis, ε is −0.84 + 25i across c and 5.6 + 30i along c.", "The absorption of a small sphere of it in water has no strong, clear peak between 0.5 and 5 eV, but rises to 63 μm² per μm³ by 5 eV. The sphere's plasmon needs ε₁ near −3.5 and a small ε₂.", "From 2.31 eV to 2.98 eV, ε₁ is negative for one polarisation and positive for another, and that is the widest of several such stretches. But to count as hyperbolic it has to be larger in size than ε₂ in both, and no such range is 0.05 eV wide. Within that stretch it comes nearest at 2.80 eV, where ε is 1.6 + 18i across c and −0.78 + 19i along c."]}, "run_times": {"this_property": ["r²SCAN single point with independent-particle optics (8 atoms, 1,024 k-points, 133 bands, k·p interpolation between the k-points, spin-polarised): 71 s on 16 vCPUs (AMD EPYC)."]}}